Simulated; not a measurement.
{"formula": "Ti2Cu3", "space_group": "I4/mmm", "property": "phonon spectrum", "method": {"name": "harmonic phonons by finite displacements in r²SCAN", "program": "Our DFT code for the forces and phonopy 4.13 for the interpolation, with our own scripts for the force constants and sums", "known_error": "In our tests of r²SCAN, 11 of 136 crystals with a measured structure had an imaginary mode, and in 7 crystals whose lowest mode was at 20i to 73i cm⁻¹, VASP's lay within 9 cm⁻¹ of it."}, "notes": ["The force constants are from frozen waves at 10 distinct wavevectors, on a superlattice that is at least 8 Å across.", "The electrons are smeared by 0.15 eV, which weakens any anomaly that comes from the Fermi surface.", "The zone's boundary is listed only where a wave doubles the cell.", "The k-points can move a metal's low modes far: in our tests a denser mesh raised one by half in one metal, and made a large imaginary one real in another.", "The spectrum is that of this magnetic state, and weak moments that the real metal lacks could hide an instability.", "The dispersion's lines are in the reciprocal axes of the conventional cell, and run from Γ up to the wave that doubles the primitive cell. A point with * is interpolated, which is least sure for the lowest branches, and can make a real mode imaginary. On a superlattice under 10 Å across, a low mode with * can be off by half or more, as one was in our test of HfVGe.", "A negative frequency is an imaginary one.", "Wavevectors q are in the reciprocal axes of the conventional cell.", "The remaining notes are on the crystal's structure and ground state.", "A real form can lie above another if it is made at high pressure or temperature. DFT can also misrank two forms, as r²SCAN puts rutile above anatase, and hcp Co above bcc.", "r²SCAN can give a metal moments that are too large, or that the real one lacks, and can choose the wrong order."], "caution": "Some of these results are doubtful; see the notes after them.", "values": {"has_imaginary_modes": true, "most_imaginary_frequency_cm-1": -66, "most_imaginary_at": "q = (1/2, 1/2, 0)", "highest_frequency_cm-1": 284, "optical_frequencies_at_gamma_cm-1": [124, 132, 132, 159, 159, 191, 213, 213, 228, 228, 244, 257], "frequencies_at_zone_boundary_cm-1": {"q = (1/2, 1/2, 0)": [-66, -7, 56, 96, 121, 152, 162, 179, 183, 213, 244, 255, 255, 270, 271], "q = (1/2, 0, 1/2)": [-44, 45, 111, 125, 135, 151, 166, 168, 175, 180, 192, 242, 264, 266, 284], "q = (0, 0, 1)": [78, 78, 80, 80, 94, 106, 175, 175, 185, 215, 215, 226, 226, 232, 259]}, "dispersion_cm-1": {"(ζ, 0, 0)": {"ζ = 0": [0, 0, 0, 124, 132, 132, 159, 159, 191, 213, 213, 228, 228, 244, 257], "ζ = 1/4*": [67, 88, 92, 104, 105, 140, 161, 166, 168, 205, 213, 243, 249, 254, 262], "ζ = 1/2": [-44, 41, 112, 120, 135, 162, 166, 168, 172, 175, 192, 244, 261, 266, 284], "ζ = 3/4*": [47, 52, 108, 118, 119, 134, 173, 174, 182, 199, 217, 225, 234, 261, 263], "ζ = 1": [78, 78, 80, 80, 94, 106, 175, 175, 185, 215, 215, 226, 226, 232, 259]}, "(ζ, ζ, 0)": {"ζ = 0": [0, 0, 0, 124, 132, 132, 159, 159, 191, 213, 213, 228, 228, 244, 257], "ζ = 1/8*": [19, 63, 84, 108, 121, 131, 166, 169, 173, 224, 224, 225, 236, 246, 259], "ζ = 1/4": [-15, 67, 92, 112, 123, 130, 141, 176, 189, 232, 238, 244, 249, 254, 258], "ζ = 3/8*": [-51, 36, 79, 106, 111, 141, 151, 179, 188, 218, 251, 253, 256, 262, 267], "ζ = 1/2": [-66, -7, 56, 96, 121, 152, 162, 179, 183, 213, 244, 255, 255, 270, 271]}, "(0, 0, ζ)": {"ζ = 0": [0, 0, 0, 124, 132, 132, 159, 159, 191, 213, 213, 228, 228, 244, 257], "ζ = 1/4*": [20, 20, 30, 123, 126, 126, 163, 163, 191, 214, 214, 227, 227, 241, 258], "ζ = 1/2": [40, 40, 57, 113, 113, 120, 169, 169, 189, 215, 215, 227, 227, 237, 259], "ζ = 3/4*": [60, 60, 80, 97, 97, 114, 173, 173, 187, 215, 215, 226, 226, 234, 259], "ζ = 1": [78, 78, 80, 80, 94, 106, 175, 175, 185, 215, 215, 226, 226, 232, 259]}}, "density_of_states": {"bin_width_cm-1": 20, "percent_of_modes": [0, 2, 4, 5, 6, 8, 8, 7, 12, 6, 6, 9, 14, 10, 1], "percent_imaginary": 2.9}, "mean_frequency_cm-1": null, "zero_point_energy_meV_per_atom": null, "vibrational_entropy_J_per_K_mol_atoms": null, "isochoric_heat_capacity_J_per_K_mol_atoms": null}, "structure": {"cell": {"a": 3.099, "c": 14.207}, "sites": [["Ti", "4e", 0, 0, 0.3952], ["Cu", "2a", 0, 0, 0], ["Cu", "4e", 0, 0, 0.2062]], "relaxed_in": "r²SCAN", "starting_structure": "a calculated one from the Materials Project"}, "ground_state": {"method": "r²SCAN", "program": "our DFT code", "energy_above_hull_meV_per_atom": 40, "magnetic_order": "antiferromagnetic", "kind_of_order_is_decided_in_this_method": false}, "notes_on_the_results": {"notes": ["The imaginary modes weren't calculated again with more k-points, although too few can make one where the bands are steep.", "There are imaginary modes at 5 of the 10 wavevectors that were calculated. The lowest calculated mode is 66i cm⁻¹ at q = (1/2, 1/2, 0). It has 83% of its kinetic energy on Cu and 17% on Ti, and moves the atoms mostly perpendicular to c. Cu moves furthest. So in r²SCAN the crystal would distort at 0 K, but that functional can invent such a mode in a magnetic metal. In our test it gave a stable ferromagnet (hcp Co) a mode of about 250i cm⁻¹ in two codes, where PBEsol has a real one at 266 cm⁻¹.", "The sums over the modes don't count as values, since they need every mode to be real. With every imaginary mode, which is 2.9% of all, taken as a real one of the same size, the sums over the zone give a mean frequency of 168 cm⁻¹, a zero-point energy of 31.2 meV per atom, and at 298 K an entropy of 34.4 and a heat capacity of 23.4 J/(K·mol of atoms).", "The forces are those of its calculated antiferromagnetic order at 0 K.", "The remaining notes are on the crystal's structure and ground state.", "Another structure of this formula, a measured one (COD 1525232) in space group P4/nmm, lies 38 meV per atom below the crystal.", "The magnetic order is undecided, since the lowest states are too close to rank with confidence."]}, "run_times": {"this_property": ["Our DFT code, r²SCAN single point, 27 runs (spin-polarised): from 10 s (10 atoms, 800 k-points) to 5.1 min (20 atoms, 400 k-points) on 16 vCPUs (AMD EPYC), summing to 58 min.", "Our DFT code, r²SCAN single point, 11 runs (40 atoms, 200 k-points, spin-polarised): 3.7 to 5.3 min each on 32 vCPUs (AMD EPYC), summing to 49 min.", "phonopy, phonon spectrum and thermal properties from given force constants (5 atoms): 2 s on 4 vCPUs (AMD EPYC).", "phonopy, phonon density of states from given force constants (5 atoms): 2 s on 4 vCPUs (AMD EPYC).", "phonopy, phonon dispersion from given force constants (5 atoms): 2 s on 4 vCPUs (AMD EPYC).", "Together these used 42 vCPU-hours."]}}